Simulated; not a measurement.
{"formula": "ScAlTeO6", "space_group": "P-31c", "property": "point defect", "of": {"defect": "N on O's site"}, "method": {"name": "HSE06 supercell at one k-point, with the atoms held where r²SCAN left them after a search in PBEsol, and corrected for its size", "program": "VASP 6.6.1, with our DFT code for the band gap and the permittivities, and pydefect 0.10.1 for the correction"}, "notes": ["Charges from +3 to −1 were calculated, in a supercell of 72 atoms whose images lie 9.9 Å apart. There, at one mean-value k-point, away from Γ, VASP relaxed 15 defect structures with PBEsol, and then, with r²SCAN, the best at each charge that the defect held. A relaxation stops, often at its first step in the second functional, once it is predicted to gain under 4 meV more in the first or 8 meV in the second, and that gain is counted. One that runs out of steps may have up to 50 meV left. The size correction (after Kumagai and Oba) uses a static permittivity of 13.3 to 13.4 by axis.", "Only the nearest neighbours are listed, so longer bonds may be left out.", "The remaining notes are on the crystal's structure and ground state.", "The gap in r²SCAN is typically 20 to 30% too narrow, by our tests."], "caution": "Some of these results are doubtful; see the notes after them.", "structure": {"cell": {"a": 4.957, "c": 9.149}, "sites": [["Sc", "2b", 0, 0, 0], ["Al", "2c", "1/3", "2/3", 0.25], ["Te", "2d", "2/3", "1/3", 0.25], ["O", "12i", 0.0026, 0.355, 0.1361]], "relaxed_in": "r²SCAN", "starting_structure": "a calculated one from the Alexandria database"}, "values": {"host_band_gap_eV": 5.29, "stable_charges": null, "transition_levels": [{"charges": "+3/+2", "above_valence_band_eV": 0.89, "below_conduction_band_eV": 4.41}, {"charges": "+2/0", "above_valence_band_eV": null, "below_conduction_band_eV": null}, {"charges": "0/-1", "above_valence_band_eV": 2.88, "below_conduction_band_eV": 2.41}]}, "ground_state": {"method": "r²SCAN", "program": "our DFT code", "energy_above_hull_meV_per_atom": 24, "magnetic_order": "none"}, "notes_on_the_results": {"notes": ["VASP then ran HSE06 on five of the defect's structures and on the perfect cell, with the atoms held. Those are the states that were stable in r²SCAN or might become so, and the hybrid hasn't tested any other charge. The valence-band top is the perfect cell's highest level, moved by r²SCAN's step from its k-point to the true top, and the gap of 5.3 eV is HSE06's by our DFT code. These values leave out spin–orbit coupling, which hardly changes the ground state's gap.", "The study in r²SCAN has these doubts. The closed shell at a charge of +1 came out unstable beside a stable open one, from whose structure it wasn't started. So a lower form or spin of it may have been missed, and its energy and levels aren't settled. The hybrid ran only on its structures, so a level beside a charge of +1 isn't settled here either.", "As the Fermi level rises through the gap, the defect's charge seems to go from +3 to +2, then 0, then −1. (+3/+2) lies 0.89 eV above the valence-band top and 4.41 eV below the conduction-band bottom. (+2/0) isn't settled, and came out 1.52 eV above the valence-band top and 3.78 eV below the conduction-band bottom. It takes more than one electron at once (negative U), and there the charge +1 lies 0.28 eV higher. (0/−1) lies 2.88 eV above the valence-band top and 2.41 eV below the conduction-band bottom.", "Counting from the valence-band top, the study from r²SCAN's energies, in the same gap, has (+3/+2) at 0.90 eV; (+2/0) at 1.45 eV; (0/−1) at 2.91 eV. Not all of that study's levels are settled.", "At a charge of −1, it has 1 Te at 1.89 Å, 1 Al at 1.90 Å and 1 Sc at 2.04 Å, where O had 1 Al at 1.90 Å, 1 Te at 1.92 Å and 1 Sc at 2.15 Å. At a charge of 0, with one unpaired electron and 80% of the atoms' spin on one N, it has 1 Al at 1.95 Å, 1 Te at 1.97 Å and 1 Sc at 2.19 Å, where O had 1 Al at 1.90 Å, 1 Te at 1.92 Å and 1 Sc at 2.15 Å. At a charge of +2, with one unpaired electron and 87% of the atoms' spin on one N and one O, it has 1 O at 1.33 Å and 1 Sc at 2.30 Å, where O had 1 Al at 1.90 Å, 1 Te at 1.92 Å and 1 Sc at 2.15 Å (of which 1 Al is now 2.51 Å away and 1 Te is now 2.22 Å away), and lies 0.7 Å off the site, and one O atom has moved 0.9 Å towards the defect's site. At a charge of +3, it has 1 O at 1.23 Å and 1 Sc at 2.32 Å, where O had 1 Al at 1.90 Å, 1 Te at 1.92 Å and 1 Sc at 2.15 Å (of which 1 Al is now 2.77 Å away and 1 Te is now 2.30 Å away), and lies 0.8 Å off the site, and one O atom has moved 1.0 Å towards the defect's site.", "At a charge of +3, HSE06 leaves a force of 1.6 eV/Å, net of any in the perfect cell, on an atom, so that state might gain up to some tenths of an eV by relaxing.", "HSE06 often makes so wide a gap too narrow, by a few tenths of an eV or, in the widest, by over 2 eV, so levels may lie further from one edge or both than is given, and one just inside the true gap may be missed."], "on_the_method": {"known_error": "Only two deep acceptors' levels were checked, which were 0.06 and 0.13 eV deeper than measured."}}, "run_times": {"this_property": ["Our DFT code, r²SCAN single point (18 atoms, 75 k-points): 7 s on 4 vCPUs (AMD EPYC).", "Our DFT code, HSE06 single point with band energies (18 atoms, 32 k-points, bands at 3 k-points): 35 s on 16 vCPUs (AMD EPYC).", "Our DFT code, r²SCAN single point with band energies (18 atoms, 144 k-points, bands at 4 k-points): 12 s on 4 vCPUs (AMD EPYC).", "Our DFT code, r²SCAN DFPT Γ-point phonons, permittivity and Born charges with their ground state (18 atoms, 75 k-points, further k-points of its own for the field's response): 35 s on 16 vCPUs (AMD EPYC).", "pydefect, finite-size charge corrections, 20 runs: 1 to 3 s each on 4 vCPUs (AMD EPYC), summing to 39 s.", "Its runs, timed or not, include those on the perfect crystal, and the semilocal search for the defect's structures."]}}